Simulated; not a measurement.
{"formula": "InP", "space_group": "F-43m", "property": "a dopant's or impurity's charge states, levels and formation energy", "of": {"defect": "interstitial Li"}, "series": ["Guests between the atoms in InP (F-43m)", "Li between the atoms in different crystals"], "results": {"r²SCAN+rVV10": {"method": {"name": "r²SCAN+rVV10 supercell at one k-point, searched from several starting structures in PBEsol, corrected for its size, and set against HSE06's band edges, with the energies of the states that are stable or nearly so from a larger supercell of 128 atoms at four k-points", "program": "VASP 6.6.1 for the supercells and the alignment of the band edges, and our DFT code for the host's permittivities, gap in HSE06 and competing phases, with our own scripts for the search, the relaxations and the size correction", "known_error": "As it's run here, against 10 measured levels of interstitials (all in Si or Ge), this method was 0.08 eV off on average, or 7% of the gap (18% at worst), where guessing mid-gap is 27% off. Any that it didn't find in the gap (2) count as at its edge. That passed our mark. The tests of the method as it's run here weren't blind: the calculation, and our rules for which values count, were refined after results on those cases had been seen, though nothing was fitted to them. Formation energies were checked only for 8 interstitial 3d metals in Si, and were 0.43 eV (16%) from measured ones on average, and mostly too low.", "formation_energies": "They are VASP's, all lowered by 0.01 eV, which is our DFT code's difference from it on single points at a charge of +1, each with its own elements. That is because VASP's PAW files here are lighter."}, "values": {"host_band_gap_in_HSE06_eV": 1.42, "stable_charges": [1, 0], "transition_levels": [{"charges": "+1/0", "rests_on": "a hydrogen-like model with r²SCAN's band mass", "above_valence_band_eV": 1.41, "below_conduction_band_eV": 0.01, "kind": "shallow donor"}], "formation_energy_with_fermi_level_at_valence_band_top_eV": {"+1": -0.7, "0": 0.7}, "formation_energy_with_fermi_level_in_mid_gap_eV": 0.0, "growth_for_these_energies": {"favours_the_defect": "most", "chemical_potentials_from_elements_at_0_K_eV": {"Li": -0.93}, "in_equilibrium_with": ["elemental In", "solid Li₃InP₂ from our own calculations"]}}, "bader_charges": {"method": "Bader's partition of r²SCAN+rVV10's density in our DFT code, on VASP's structures and spins, in units of e. They are usually much smaller than formal charges.", "by_the_cell's_charge": {"+1": {"guest": 0.87, "nearest_neighbours": [{"element": "In", "count": 6, "mean_charge": 0.95, "in_the_perfect_crystal": 0.97}, {"element": "P", "count": 4, "mean_charge": -1.1, "in_the_perfect_crystal": -0.97}]}}}, "second_code": {"method": "Our DFT code repeated the stable states in r²SCAN+rVV10 as single points on VASP's structures and spins, with its own PAW files and its own energies of the elements. It then searched each for a lower electronic state, with the spin free and the atoms held. The structures, the band edges, any change in a larger supercell and any hydrogen-like estimate are taken from the first calculation, so those aren't checked.", "formation_energy_from_the_elements_in_mid_gap": {"VASP_eV": -0.92, "dft_eV": -0.93, "difference_as_percent": -0.9}, "search_by_charge": {"+1": "It found no state more than 0.05 eV lower."}}}, "HSE06": {"method": {"name": "HSE06 supercell at one k-point, with the atoms relaxed from where r²SCAN+rVV10 left them after a search in PBEsol, and corrected for its size, with r²SCAN+rVV10's changes of energy in a larger supercell of 128 atoms at four k-points", "program": "Our DFT code, after the semilocal runs in VASP 6.6.1, with our own scripts for the search, the relaxations and the size correction", "known_error": "As it's run here, against 9 measured levels of interstitials (all in Si or Ge), this method was 0.13 eV off on average, or 12% of the gap (28% at worst), where guessing mid-gap is 26% off. Any that it didn't find in the gap (2) count as at its edge. That missed our pass mark, since it lacked over a fifth of the levels. It gave no value for 1 more. The tests of the method as it's run here weren't blind: the calculation, and our rules for which values count, were refined after results on those cases had been seen, though nothing was fitted to them."}, "values": {"host_band_gap_eV": 1.42, "stable_charges": [1, 0], "transition_levels": [{"charges": "+1/0", "rests_on": "a hydrogen-like model with r²SCAN's band mass", "above_valence_band_eV": 1.42, "below_conduction_band_eV": 0.0, "kind": "shallow donor"}]}}, "DD-RSH-CAM": {"method": {"name": "DD-RSH-CAM supercell at one k-point, with the atoms relaxed from where r²SCAN+rVV10 left them after a search in PBEsol, and corrected for its size, with r²SCAN+rVV10's changes of energy in a larger supercell of 128 atoms at four k-points", "program": "Our DFT code, after the semilocal runs in VASP 6.6.1, with our own scripts for the search, the relaxations and the size correction", "known_error": "As it's run here, against 9 measured levels of interstitials (all in Si or Ge), this method was 0.23 eV off on average, or 20% of the gap (54% at worst), and mostly too high, where guessing mid-gap is 26% off. Any that it didn't find in the gap (2) count as at its edge. That missed our pass mark, since it lacked over a fifth of the levels. It gave no value for 1 more. The tests of the method as it's run here weren't blind: the calculation, and our rules for which values count, were refined after results on those cases had been seen, though nothing was fitted to them."}, "values": {"host_band_gap_eV": 1.45, "stable_charges": [1, 0], "transition_levels": [{"charges": "+1/0", "rests_on": "a hydrogen-like model with r²SCAN's band mass", "above_valence_band_eV": 1.45, "below_conduction_band_eV": 0.0, "kind": "shallow donor"}]}}}, "agreement": "The functionals r²SCAN+rVV10, HSE06 and DD-RSH-CAM agree that this defect can turn positive (a donor level), and that it is stable at a charge of +1 and 0. A level counts here however deep it is, and needn't dope the crystal. The one level that can be compared is (+1/0): r²SCAN+rVV10, HSE06 and DD-RSH-CAM make it shallow by the same hydrogen-like model, and differ by 1% of the gap. These results aren't independent: the hybrids start from r²SCAN+rVV10's structures and spins, or from each other's, and try no other charge, and r²SCAN+rVV10 takes HSE06's band edges.", "formation_energy_from_the_elements_in_mid_gap": {"about": "The guest comes from its element at 0 K, and any atom that it replaces returns to its own, so no compound limits their chemical potentials. The Fermi level is in the middle of HSE06's gap, and each method has its own lowest charge there. The elements have r²SCAN's structures and magnetic orders in each method, but for weak moments and moves worth under 0.05 eV, and any change that r²SCAN found in a larger supercell is added in each. Unless it's noted otherwise, the r²SCAN and rev-vdW-DF2 values are VASP's, shifted by our DFT code's difference from it on single points in r²SCAN. The HSE06 value comes from the same code and supercells as its levels, with no dispersion forces. The rev-vdW-DF2 value comes from single points in VASP on r²SCAN's structures and spins, at each charge within 0.5 eV of the lowest in r²SCAN. HSE06's and rev-vdW-DF2's formation energies haven't been checked against measurements.", "r²SCAN+rVV10": {"program": "VASP, shifted towards our DFT code", "charge": 1, "energy_eV": -0.93}, "HSE06": {"program": "our DFT code", "charge": 1, "energy_eV": -0.88, "by_charge_with_fermi_level_at_valence_band_top_eV": {"+1": -1.58}}, "rev-vdW-DF2": {"program": "VASP, shifted towards our DFT code", "charge": 1, "energy_eV": -0.81}, "agreement": {"on_the_sign": "they agree", "spread_eV": 0.12, "spread_as_percent_of_the_mean_size": 14}}, "explaining_quantities": {"about": "These are for the first supercell, and the charges that came out stable, except those whose energy is only an estimate. Each functional relaxes from the last one's structure, and stops once it's predicted to gain under 8 meV more (16 in r²SCAN, after its first step), so distances may be a few hundredths of an Å off its own minimum, or still the last one's. One k-point can split bonds that should be equal, by as much as 6% for a soft centre in a narrow gap, and so a splitting of that size doesn't show a real distortion. A guest's move off its site may be false too. Orbitals are Kohn–Sham ones at the supercell's one k-point, which misses the band edges, and count from that functional's own valence-band top with no correction for the cell's charge, so they aren't transition levels. The nearest atoms needn't all be bonded.", "host_band_edges_on_r²SCAN+rVV10's_structure_with_the_mean_potentials_aligned": {"r²SCAN+rVV10": {"valence_band_top_eV": 0.0, "conduction_band_bottom_eV": 1.06}, "HSE06": {"valence_band_top_eV": -0.24, "conduction_band_bottom_eV": 1.18}}, "host_static_permittivity_in_r²SCAN_principal_values": [12.5, 12.5, 12.5], "r²SCAN+rVV10": {"moments_and_shares": "within VASP's atomic spheres", "by_charge": {"+1": {"no_atom_moved_in_this_functional": true, "nearest_atoms_Å": {"P": [2.51, 2.52, 2.54, 2.57], "In": [2.99, 3.01, 3.01, 3.02, 3.03, 3.05]}, "largest_move_of_a_host_atom_Å": 0.08, "the_cell's_moment_μB": 0, "highest_filled_orbital": {"eV": -0.14, "percent_on_the_guest": 0}, "lowest_empty_orbital": {"eV": 2.07, "percent_on_the_guest": 1}}}}, "HSE06": {"moments_and_shares": "Hirshfeld's and Voronoi's, in our DFT code", "by_charge": {"+1": {"no_atom_moved_in_this_functional": true, "nearest_atoms_Å": {"P": [2.51, 2.52, 2.54, 2.57], "In": [2.99, 3.01, 3.01, 3.02, 3.03, 3.05]}, "largest_move_of_a_host_atom_Å": 0.08, "the_cell's_moment_μB": 0, "highest_filled_orbital": {"eV": -0.19, "percent_on_the_guest": 0}, "lowest_empty_orbital": {"eV": 2.52, "percent_on_the_guest": 2}}}}, "DD-RSH-CAM": {"moments_and_shares": "Hirshfeld's and Voronoi's, in our DFT code", "by_charge": {"+1": {"no_atom_moved_in_this_functional": true, "nearest_atoms_Å": {"P": [2.51, 2.52, 2.54, 2.57], "In": [2.99, 3.01, 3.01, 3.02, 3.03, 3.05]}, "largest_move_of_a_host_atom_Å": 0.08, "the_cell's_moment_μB": 0, "highest_filled_orbital": {"eV": -0.19, "percent_on_the_guest": 0}, "lowest_empty_orbital": {"eV": 2.6, "percent_on_the_guest": 2}}}}}, "structure": {"host": {"relaxed_in": "r²SCAN+rVV10", "relaxed_by": "our DFT code", "cell": {"a": 5.886}, "sites": [["In", "4a", 0, 0, 0], ["P", "4c", 0.25, 0.25, 0.25]], "starting_structure": "a measured one from the Crystallography Open Database"}, "defect_in_r²SCAN+rVV10": {"supercell_vectors_Å": [[-8.829, 0.0, 8.829], [0.0, 8.829, 8.829], [-8.829, 8.829, 0.0]], "the_16_nearest_atoms_from_the_guest_by_charge_Å": {"+1": [["P", 1.48, 1.43, -1.45], ["P", -1.46, 1.43, 1.48], ["P", -1.46, -1.5, -1.45], ["P", 1.47, -1.5, 1.47], ["In", 0.01, 2.99, 0.01], ["In", 0.0, -0.03, -3.01], ["In", -3.01, -0.02, 0.01], ["In", 0.01, -0.03, 3.02], ["In", 3.03, -0.03, 0.01], ["In", 0.0, -3.05, 0.01], ["P", -1.47, 4.39, -1.48], ["P", 1.5, 4.39, 1.49], ["P", -1.48, 1.45, -4.42], ["P", -4.42, 1.45, -1.48], ["P", 1.49, 1.45, 4.43], ["P", 4.44, 1.45, 1.5]]}}}, "notes": {"on all the methods": ["Charges from +1 to −1 were calculated, in a supercell of 54 atoms whose images lie 12.5 Å apart. There, at one mean-value k-point, away from Γ, VASP relaxed 20 defect structures with PBEsol, and then, with r²SCAN+rVV10, the best at each charge that the defect held. A relaxation stops, often at its first step in the second functional, once it is predicted to gain under 4 meV more in the first or 8 meV in the second (16 after its first step), and that gain is counted. One that runs out of steps may have up to 50 meV left. The size correction (after Kumagai and Oba) uses a static permittivity of 12.5. Of the structures in PBEsol, 12 began from random places, at a charge of +1. Where PBEsol left other forms near the best there, the lowest few were relaxed in r²SCAN+rVV10 too. That stage found no clearly lower state that is counted.", "At a charge of +1, it has 4 P at 2.51 to 2.57 Å and 6 In at 2.99 to 3.05 Å.", "Only its likeliest places and some random ones were calculated, so a lower one may have been missed.", "A guest that takes a host atom's site, and leaves that atom between the others, can count as this defect too, but the search often misses such forms. The values aren't compared with those of the two as separate defects, which may cost less.", "Only the nearest neighbours are listed, so longer bonds may be left out.", "Every value leaves out spin–orbit coupling, which in r²SCAN+rVV10 narrows the host's gap by 0.03 eV (3%).", "The host was relaxed with its symmetry kept. On a coarser k-mesh that both codes took, VASP's gap with the supercell's PAW files differs from our DFT code's in HSE06 by −0.004 eV (−0.2%), and in DD-RSH-CAM by −0.016 eV (−1.1%).", "DD-RSH-CAM's share of exact exchange comes from the electronic permittivity in r²SCAN, and wasn't made self-consistent. Fitted to the screening in the random-phase approximation on r²SCAN's bands, its inverse range is 1.20 Å⁻¹.", "The search can still miss a lower structure. In 91 settled defects of a random sample, twelve further random starting structures at each charge that they held lowered the least energy at some Fermi level by over 0.1 eV in 11, in r²SCAN's first supercell. The median of those falls was 0.4 eV (17% of the gap), and the largest 1.9 eV. Counting unstable charges too, 27 of 424 states fell by over 0.1 eV. This record's values include no such further random structures.", "To scale any error here, 0.1 eV is 7.1% of this crystal's gap in HSE06. The tests and other runs of ours that the methods' notes cite mostly used earlier builds of the programs."], "on r²SCAN+rVV10": ["Aligned by the mean electrostatic potential, HSE06's valence-band top lies 0.24 eV below r²SCAN+rVV10's, and its conduction-band bottom 0.12 eV above r²SCAN+rVV10's, whose gap is 1.06 eV with the supercell's settings. Unless it is said below, a deep level stays put while those edges move, so its depth changes by that edge's shift.", "With r²SCAN+rVV10, VASP also relaxed the states that are stable or nearly so in a larger supercell, of 128 atoms whose images lie 16.6 Å apart, and corrected them likewise. That changed their energies by −0.01 eV at +1. In that cell they and the perfect crystal were last relaxed with four k-points in place of one, which by itself changed their energies by up to 0.01 eV. The results include those changes, while the structures are the first cell's. Any other charge takes the change of the nearest one that was repeated. Counting from the valence-band top, the first cell alone gave (+1/0) shallow, under 0.01 eV from the conduction-band bottom by a hydrogen-like model.", "The level (+1/0) is shallow: no deeper state of its electron was found by a search that began in PBEsol, and a hydrogen-like model with a calculated band mass of 0.097 free-electron masses binds it by under 0.01 eV.", "From its element at 0 K, whatever else that would form, it costs 0.93 eV less.", "With the Fermi level less than 0.70 eV above the valence-band top its energy is below zero, so it would form until it had pushed the Fermi level back.", "The chemical potentials rest on energies at 0 K in r²SCAN+rVV10, by our DFT code, of the elements, the host and any competing phases, each relaxed within its symmetry and searched for lower magnetic states in small cells. Those phases were picked from lists of known and predicted crystals by earlier calculations and learned potentials' estimates, so one may have been missed. Unmeasured cells that seem to be only the host with a little of the guest weren't counted.", "The potentials depend on a compound of which our lists have no measured structure. If it isn't really so stable, the defect would usually cost less."], "on HSE06": ["Our DFT code then relaxed the perfect cell and two of the defect's structures in HSE06, on the same lattice but without dispersion forces. The perfect cell's atoms hardly moved. The valence-band top is the perfect cell's highest level, moved by HSE06's step from its k-point to the true top, and the gap of 1.4 eV is HSE06's by our DFT code.", "At each structure's end our DFT code searched for a lower electronic state, with the net spin free. The atoms were held in that search, so it can miss a state that is lower only once they have moved. For the states that count it found none more than 0.03 eV lower.", "With r²SCAN+rVV10, VASP also relaxed the states that are stable or nearly so in a larger supercell, of 128 atoms whose images lie 16.6 Å apart, and corrected them likewise. That changed their energies by −0.01 eV at +1. In that cell they and the perfect crystal were last relaxed with four k-points in place of one, which by itself changed their energies by up to 0.01 eV. HSE06 wasn't run in that cell, and its energies at those charges are given the same changes. Any other charge takes the change of the nearest one that was repeated.", "As the Fermi level rises through the gap, the defect's charge goes from +1 to 0. (+1/0) is shallow: no deeper state of its electron was found, and a hydrogen-like model with a calculated band mass of 0.097 free-electron masses binds it by under 0.01 eV. No negative state was found to be stable in the gap.", "Counting from the valence-band top, the study from r²SCAN+rVV10's energies, in the same gap, has (+1/0) shallow, under 0.01 eV from the conduction-band bottom by a hydrogen-like model.", "The defect's own relaxation in HSE06 gained 0.00 eV at +1 and 0.01 eV at 0.", "A shallow level's depth isn't the hybrid's own, since the model takes the mass and permittivity that the study in r²SCAN used."], "on DD-RSH-CAM": ["Our DFT code then relaxed the perfect cell and two of the defect's structures in DD-RSH-CAM, on the same lattice but without dispersion forces. The perfect cell's atoms hardly moved. The valence-band top is the perfect cell's highest level, moved by DD-RSH-CAM's step from its k-point to the true top, and the gap of 1.5 eV is DD-RSH-CAM's by our DFT code. DD-RSH-CAM's share of exact exchange falls from 100% at short range to 10% at long range, which is the inverse of the crystal's electronic permittivity, and is half way between at 0.4 Å.", "At each structure's end our DFT code searched for a lower electronic state, with the net spin free. The atoms were held in that search, so it can miss a state that is lower only once they have moved. For the states that count it found none more than 0.03 eV lower.", "With r²SCAN+rVV10, VASP also relaxed the states that are stable or nearly so in a larger supercell, of 128 atoms whose images lie 16.6 Å apart, and corrected them likewise. That changed their energies by −0.01 eV at +1. In that cell they and the perfect crystal were last relaxed with four k-points in place of one, which by itself changed their energies by up to 0.01 eV. DD-RSH-CAM wasn't run in that cell, and its energies at those charges are given the same changes. Any other charge takes the change of the nearest one that was repeated.", "As the Fermi level rises through the gap, the defect's charge goes from +1 to 0. (+1/0) is shallow: no deeper state of its electron was found, and a hydrogen-like model with a calculated band mass of 0.097 free-electron masses binds it by under 0.01 eV. No negative state was found to be stable in the gap.", "Counting from the valence-band top, the study from r²SCAN+rVV10's energies, in HSE06's gap of 1.4 eV, has (+1/0) shallow, under 0.01 eV from the conduction-band bottom by a hydrogen-like model.", "In DD-RSH-CAM some of the charge is in a band at a charge of 0, so that state is left out.", "The defect's own relaxation in DD-RSH-CAM gained 0.00 eV at +1.", "These further numbers aren't settled. A state at a charge of 0 isn't counted, since some of the charge is in a band. If it is counted, then by DD-RSH-CAM's own states, at +1 and 0, (+1/0) lies 0.86 eV inside the conduction band. The energy of so spread an electron depends on the cell. At its one k-point, the perfect crystal's lowest empty level lies 1.21 eV above the conduction-band bottom, and the electron gains up to 0.17 eV by exchange with itself.", "A shallow level's depth isn't the hybrid's own, since the model takes the mass and permittivity that the study in r²SCAN used."]}, "run_times": ["HSE06 single point, with a search for lower states, in our DFT code (54 atoms): 12 s on one H200.", "HSE06 relaxation, with a search for lower states, in our DFT code, 3 runs (54 to 55 atoms): 12 to 17 s each on one H200.", "HSE06 band edges of the host in our DFT code (2 atoms): 5 s on 16 vCPUs (AMD EPYC).", "DD-RSH-CAM single point, with a search for lower states, in our DFT code (54 atoms): 19 s on one H200.", "DD-RSH-CAM relaxation, with a search for lower states, in our DFT code, 3 runs (54 to 55 atoms): 14 to 22 s each on one H200.", "DD-RSH-CAM band edges of the host in our DFT code (2 atoms): 6 s on 16 vCPUs (AMD EPYC).", "HSE06 single point of a reference in our DFT code (1 atoms): 7 s on 8 vCPUs (AMD EPYC).", "r²SCAN+rVV10 single point, with a search for lower states, in our DFT code, 2 runs (54 to 55 atoms): 41 to 45 s each on 8 vCPUs (AMD EPYC, Intel Xeon).", "r²SCAN+rVV10 single point of a reference in our DFT code (1 atoms): 2 s on 8 vCPUs (AMD EPYC)."]}